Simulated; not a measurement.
{"formula": "CuAl2O4", "space_group": "Fd-3m", "property": "a calculation that gave no result", "of": {"calculation": "the vibrations' shifts with pressure"}, "method": {"name": "the vibrations' shifts with pressure, for the crystal as relaxed in r²SCAN", "program": "dft"}, "notes": ["The remaining notes are on the crystal's structure and ground state.", "A real form can lie above another if it is made at high pressure or temperature. DFT can also misrank two forms, as r²SCAN puts rutile above anatase, and hcp Co above bcc.", "r²SCAN can choose the wrong magnetic order, or give one to a crystal that really has none."], "caution": "The crystal's structure or ground state is in some doubt; see the notes after the results.", "structure": {"origin_choice": 2, "cell": {"a": 8.079}, "sites": [["Cu", "8a", 0.125, 0.125, 0.125], ["Al", "16d", 0.5, 0.5, 0.5], ["O", "32e", 0.2643, 0.2643, 0.2643]], "relaxed_in": "r²SCAN", "starting_structure": "a calculated one from the Materials Project"}, "ground_state": {"method": "r²SCAN", "program": "dft", "energy_above_hull_meV_per_atom": 73, "magnetic_order": "antiferromagnetic"}, "notes_on_the_results": {"notes": ["It stopped with an error.", "The remaining notes are on the crystal's structure and ground state.", "Another structure of this formula, one from the Materials Project in space group Cm, lies 8 meV per atom below the crystal.", "A distortion to a lower symmetry strains the crystal by up to 2.4% and shifts atoms by up to 0.05 Å, which is averaged out in the structure that is given.", "Without a U, the gap in r²SCAN of a compound with moments on an open d shell can be several times too narrow."]}, "run_times": {"this_calculation": ["r²SCAN relaxation in a fixed cell, 9 runs (28 atoms, 160 k-points, spin-polarised): from 40 s (3 steps) to 3.4 min (5 steps) on 16 vCPUs (AMD EPYC), summing to 15 min.", "r²SCAN finite-difference Γ-point phonons with their ground state (28 atoms, 160 k-points, spin-polarised): 1.7 h on 16 vCPUs (AMD EPYC).", "The DFT code, check of an input that wasn't run, unfinished: 1 s on 16 vCPUs (AMD EPYC).", "Together these used 30 vCPU-hours."]}}